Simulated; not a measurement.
{"formula": "Na3Sr2UO6", "space_group": "C2/m", "property": "electric field gradients and quadrupole couplings", "method": {"name": "r²SCAN+U (U = 1 eV on uranium)", "program": "dft", "known_error": "In our tests on 74 crystals, none a known magnet or with a U, 83 quadrupole couplings lay typically 10% from the measured ones, but small ones can be far off, and in four salts with nearly degenerate d orbitals Fe's Mössbauer splittings were mostly 1.6 to 3 times too large."}, "notes": ["The gradients are for atoms at rest. Vzz is the tensor's principal value of largest size. A coupling is the size of eQVzz/h, for the isotope's tabulated quadrupole moment Q (Stone, IAEA, INDC(NDS)-0833, 2021). A site's number counts its element's sites in the structure's order.", "Spin–orbit coupling is left out, which can move the gradients at and beside U. In our tests it moved some heavy elements' by next to nothing, and Bi's in Bi₂Se₃ by over half.", "The gradients are those of the magnetic state, whose order, uneven filling of the orbitals or slight distortion can give a site a gradient or an asymmetry that the structure's symmetry forbids. Where it makes a site's atoms differ, the largest is given. An NQR line leaves out the hyperfine field of that order, which would split it.", "The remaining notes are on the crystal's structure and ground state.", "The ground state's moments on uranium are the spins alone, without the orbital moments that spin–orbit coupling brings. The real moments on uranium, and their order, may be quite different, or they may vanish.", "In our tests on UO₂, CeO₂ and CeF₃, the gap in r²SCAN+U was about 1 to 3 eV too narrow (against the measured gaps in Chen and Kaltsoyannis, J. Phys. Chem. C 126, 11426, 2022; Lukens et al., Chemical Science, 2023; and Itoh et al., Journal of Luminescence, 2009).", "With spin–orbit coupling a gap in r²SCAN+U is usually too narrow, so it needn't be nearer the real one than the gap without.", "r²SCAN+U can choose the wrong magnetic order, or give one to a crystal that really has none."], "caution": "The crystal's structure or ground state is in some doubt; see the notes after the results.", "structure": {"cell": {"a": 6.168, "b": 10.756, "c": 5.896, "beta": 110.3}, "sites": [["Na", "2a", 0, 0, 0], ["Na", "4g", 0, 0.3455, 0], ["Sr", "4h", 0, 0.1677, 0.5], ["U", "2d", 0, 0.5, 0.5], ["O", "4i", 0.2763, 0, 0.7135], ["O", "8j", 0.2185, 0.3541, 0.7219]], "relaxed_in": "r²SCAN+U (U = 1 eV on uranium)", "starting_structure": "a calculated one from the Alexandria database"}, "values": {"sites": {"Na1": {"Vzz_1e21_V_per_m2": 1.44, "asymmetry": 0.69, "Vzz_axis": "towards a neighbouring O", "isotope": "23Na", "quadrupole_coupling_size_MHz": 3.62, "highest_NQR_line_MHz": 1.95}, "Na2": {"Vzz_1e21_V_per_m2": -0.92, "asymmetry": 0.24, "Vzz_axis": "towards a neighbouring O", "isotope": "23Na", "quadrupole_coupling_size_MHz": 2.31, "highest_NQR_line_MHz": 1.16}, "Sr": {"Vzz_1e21_V_per_m2": 6.76, "asymmetry": 0.24, "isotope": "87Sr", "quadrupole_coupling_size_MHz": 49.9, "highest_NQR_line_MHz": 8.27}, "U": {"Vzz_1e21_V_per_m2": null}, "O1": {"Vzz_1e21_V_per_m2": -0.67, "asymmetry": 0.76, "isotope": "17O", "quadrupole_coupling_size_MHz": 0.415, "highest_NQR_line_MHz": 0.114}, "O2": {"Vzz_1e21_V_per_m2": 0.77, "asymmetry": 0.63, "isotope": "17O", "quadrupole_coupling_size_MHz": 0.474, "highest_NQR_line_MHz": 0.134}}}, "ground_state": {"method": "r²SCAN+U", "program": "dft", "energy_above_hull_meV_per_atom": 0, "magnetic_order": "ferromagnetic", "kind_of_order_is_decided_in_this_method": false}, "notes_on_the_results": {"notes": ["In 10²¹ V/m², Vzz comes out as +15.9 (asymmetry 0.29) at U. That isn't given as a value, since the f shell may be partly filled, and this calculation can't be relied on for which of its orbitals are filled.", "The remaining notes are on the crystal's structure and ground state.", "The magnetic order is undecided, since the lowest states are too close to rank with confidence.", "The gap depends on the order: in r²SCAN+U and on the same k-points, another state, with opposed spins and no net moment, has a gap that is 0.11 eV wider.", "The electrons with a U may settle in several states, and this is the lowest that a search found in this cell."]}, "run_times": {"this_property": ["r²SCAN+U single point with electric field gradients (12 atoms, 240 k-points, spin-polarised): 22 s on 16 vCPUs (Intel Xeon)."]}}